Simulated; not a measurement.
{"film": "organosilicate glass (SiCOH) with one methyl group to each Si", "guest": "Sr", "method": "Plane-wave PAW DFT in our DFT code, at Γ, in fixed periodic cells with one added atom of the guest. Many starts were proposed by a learned potential, and r²SCAN found every structure here, with a cutoff of 330 eV, coarse grids and a held total spin. Energies are single points at those structures, with a free spin and the program's search for lower electronic states, in r²SCAN, r²SCAN+rVV10 and PBEsol at 570 eV, and in HSE06 and DD-PBE0 at 510 eV. (The cutoffs are smooth, and the program's warnings quote their upper ends, 10% higher.) Another method may prefer another site, spin or path than r²SCAN's. DD-PBE0 is PBE0 with 1/ε∞ of exact exchange, here 0.47. A full shell with a wide gap was tested for a magnetic state only in r²SCAN. There is no spin–orbit coupling, and no thermal or zero-point term. A cell's highest filled and lowest empty Kohn–Sham levels are given where they lie at the guest, shifted for its images, which can put them outside the gap.", "cells": "The film is modelled by 5 periodic cells, with no surface, which were chosen from 12 for a low energy and a wide gap. Each was built from chosen groups, with no dangling bond, by Wooten, Winer and Weaire's bond switching on our own rough springs, at a chosen 1.3 g/cm³, so its chemistry is assumed, and a deposited film has more defects. The learned potential PET-MAD-S 1.6 then relaxed each, with or without a brief anneal, and kept whichever of 70 or more local disturbances lowered it, and r²SCAN+rVV10 relaxed it to zero stress. This record uses 3 of them.", "check_against_measurements": "We found no measured energy of solution or charge level to check these against. Ten ions' bonds in silica, two silicate glasses and As₂Se₃ were a mean of 3.7% from those in X-ray absorption, and mostly too long, which missed our mark of 3%. The measured ions have compensating charges nearby, which these lack, and six are in a glass of another composition.", "known_errors": "Cells scatter by a median 0.14 eV, and in 10 trials another seed's first search moved the stablest energy by a mean of 0.15 eV (each about 6% of a typical one), and at worst by 0.65 eV. In cells four times as large, 9 energies at charge +1 moved by a mean of 0.02 eV (about 1%), 16 at +2 by 0.10 eV (2%), and 10 at higher charges by 0.25 eV (5%), and at worst by 0.53 eV. About a tenth of charged sites have a potential that is centred away from the guest, and can be further off. VASP's r²SCAN, at the same structures, differed from 21 energies of solution by a mean of 0.04 eV (1.5%). A search twice as hard found a site over 0.1 eV lower for 16 of 81 charges, and ended that much higher for 3. Real films have rarer and deeper sites, and other defects, than a few small cells do, and their density may differ.", "film_alone": {"atoms_in_a_cell": {"Si": 22, "C": 22, "O": 33, "H": 66}, "density_g_per_cm3": 1.5, "r²SCAN_permittivity_at_Γ_as_a_median_of_three_cells": {"static": 3.07, "optical": 2.14}, "gap_at_Γ_eV": {"r²SCAN": 6.06, "r²SCAN+rVV10": 5.91, "PBEsol": 5.47, "HSE06": 6.88, "DD-PBE0": 9.55}}, "definitions": "An energy of solution is that of moving one atom from its own crystal (fcc Sr, relaxed in each semilocal method on a dense mesh), or from the vacuum, to the lowest site found in a cell. Any electrons go to or from the middle of that method's gap. A real contact sets another Fermi level, and each eV higher adds the charge × 1 eV, so a negative energy needn't mean that the metal dissolves. A charge is the whole cell's, and needn't be the guest's oxidation state. Its images are corrected by Kumagai and Oba's scheme. Charges from 0 to +2 were tried. A learned potential relaxed over 100 starts in a cell, in its voids and its bonds, and at each charge r²SCAN relaxed the lowest few and some others. The guest replaces no atom, so a slow reaction with the film could end lower. A charge has values only if r²SCAN leaves no loose electron, hole or spin in the film in at least half of the cells, though the film's own bonds may take up or give a pair of electrons. A level under 0 or over the gap lies in a band. Two of the film's atoms count as bonded up to 0.33 Å over their covalent radii's sum, unless both are Si, Ge, B or P and they share two or more N, O or C neighbours. A bond is listed as broken or made only if their distance also changes by over 0.5 Å, and a metal's contacts with metals, Si or Ge aren't listed.", "stablest_charge_at_mid-gap": {"r²SCAN": "+2", "r²SCAN+rVV10": "+2", "PBEsol": "+2", "HSE06": "+2", "DD-PBE0": "+2"}, "its_mean_energy_of_solution_eV": {"from_its_crystal": {"r²SCAN": -0.87, "r²SCAN+rVV10": -1.18, "PBEsol": -0.81}, "from_the_free_atom": {"r²SCAN": -2.7, "r²SCAN+rVV10": -3.15, "PBEsol": -2.62, "HSE06": -2.64, "DD-PBE0": -3.39}}, "mean_charge_levels_over_the_valence_edge_eV": {"r²SCAN": {"+2/0": 3.46}, "r²SCAN+rVV10": {"+2/0": 3.45}, "PBEsol": {"+2/0": 3.16}, "HSE06": {"+2/0": 4.12}, "DD-PBE0": {"+2/0": 5.87}}, "methods_agree_on": {"the_stablest_charge": true, "the_sign_from_its_crystal": true, "the_sign_from_the_free_atom": true}, "by_charge": {"0": {"mean_from_its_crystal_eV": {"r²SCAN": -0.01, "r²SCAN+rVV10": -0.18, "PBEsol": 0.05}, "mean_from_the_free_atom_eV": {"r²SCAN": -1.84, "r²SCAN+rVV10": -2.16, "PBEsol": -1.76, "HSE06": -1.29, "DD-PBE0": -1.21}, "r²SCAN_lowest_sites": {"cell 1": {"from_its_crystal_eV": 0.0, "film's_bonds_changed": {"broken": {"Si–O": 1}}, "neighbours_Å": "O 2.28, O 2.52, O 2.62, O 2.62, O 2.68, O 2.82, O 3.02", "guest's_Bader_charge_e": 1.67, "cell's_moment_μB": 0, "highest_filled_level": {"over_the_film's_valence_edge_eV": 3.35, "share_on_the_guest": 0.0}, "atoms_within_3.6_Å_of_the_guest_xyz": "O -0.71 -1.69 1.35; O 0.42 -1.02 -2.26; O -1.85 0.03 -1.86; O 2.42 0.04 -1.01; O 0.23 1.75 2.01; O -2.16 1.13 1.41; O 1.34 2.36 -1.33; Si 2.67 1.61 -0.72; O 2.56 1.71 0.92; Si -0.99 -0.82 -3.01; Si -1.29 1.77 2.64; Si 2.16 -0.74 -2.60; Si -2.14 -2.34 1.45"}, "cell 2": {"from_its_crystal_eV": 0.3, "film's_bonds_changed": {"broken": {"Si–O": 1}}, "neighbours_Å": "O 2.33, O 2.51, O 2.59, O 2.67, O 2.81, O 3.04, O 3.15", "guest's_Bader_charge_e": 1.69, "cell's_moment_μB": 0, "highest_filled_level": {"over_the_film's_valence_edge_eV": 3.28, "share_on_the_guest": 0.0}, "atoms_within_3.6_Å_of_the_guest_xyz": "O -1.57 0.26 1.70; O -0.30 -0.50 -2.44; O -0.83 -2.30 -0.86; O 0.36 -2.28 1.33; O -2.12 1.83 -0.24; O 2.59 0.29 1.57; O 1.11 2.67 -1.27; Si -2.63 1.35 1.28; H -0.12 2.89 1.54; H 2.73 -1.76 -0.51; H 2.83 -0.39 -1.63; Si -0.14 -3.33 0.15; H -3.02 -0.59 -1.28; Si -1.27 -2.01 -2.53; C 3.36 -0.93 -0.84"}, "cell 3": {"from_its_crystal_eV": -0.34, "film's_bonds_changed": {"broken": {"Si–O": 1, "C–H": 1}, "made": {"Si–H": 1}}, "neighbours_Å": "O 2.28, O 2.68, O 2.68, C 2.73, O 2.79, O 2.82", "guest's_Bader_charge_e": 1.64, "cell's_moment_μB": 0, "highest_filled_level": {"over_the_film's_valence_edge_eV": 2.62, "share_on_the_guest": 0.07}, "atoms_within_3.6_Å_of_the_guest_xyz": "O -0.80 -1.35 1.65; O -1.47 2.21 0.40; O 0.77 2.04 1.56; C -1.25 1.12 -2.15; O 2.05 -1.88 0.19; O 2.62 0.47 0.93; H -2.28 -1.95 -0.84; H -0.52 1.54 -2.85; Si -2.07 2.36 -1.16; Si -0.69 2.83 1.67; H -1.93 0.48 -2.71; Si 2.31 1.70 1.97; Si 3.35 -0.96 0.60; Si -0.57 -2.87 2.00"}}}, "+1": {"mean_from_its_crystal_eV": {"r²SCAN": -0.03, "r²SCAN+rVV10": -0.3, "PBEsol": 0.06}, "mean_from_the_free_atom_eV": {"r²SCAN": -1.86, "r²SCAN+rVV10": -2.27, "PBEsol": -1.75, "HSE06": -1.5, "DD-PBE0": -1.79}, "r²SCAN_lowest_sites": {"cell 1": {"from_its_crystal_eV": -0.17, "charge_correction_in_that_eV": 0.58, "film's_bonds_changed": {"broken": {"Si–O": 1}}, "neighbours_Å": "O 2.28, O 2.58, O 2.61, O 2.64, O 2.66, O 2.74, O 2.77, O 2.95", "guest's_Bader_charge_e": 1.67, "cell's_moment_μB": 1.0, "highest_filled_level": {"over_the_film's_valence_edge_eV": 1.05, "share_on_the_guest": 0.0}, "lowest_empty_level": {"over_the_film's_valence_edge_eV": 3.6, "share_on_the_guest": 0.0}, "atoms_within_3.6_Å_of_the_guest_xyz": "O -0.32 -1.97 1.10; O -1.60 -0.61 -1.94; O 0.44 1.32 2.21; O -1.96 0.70 1.62; O 0.77 -1.48 -2.07; O 1.90 1.34 -1.46; O 2.53 0.65 0.94; O -0.37 2.43 -1.63; Si 3.11 0.67 -0.59; Si -1.07 1.28 2.89; Si -0.62 -1.46 -2.96; Si 2.07 1.32 2.38; O 3.13 -0.89 -1.05; Si -1.63 -2.80 1.34; Si -3.10 0.01 -1.66; O -3.53 -0.40 -0.15; Si -3.25 -0.35 1.45"}, "cell 2": {"from_its_crystal_eV": 0.22, "charge_correction_in_that_eV": 0.58, "film's_bonds_changed": "none", "neighbours_Å": "H 2.51, O 2.59, O 2.61, O 2.64, H 2.70, H 2.78, O 3.18", "guest's_Bader_charge_e": 1.17, "cell's_moment_μB": 1.0, "guest's_Hirshfeld_moment_μB": 0.49, "atoms_within_3.6_Å_of_the_guest_xyz": "H -0.76 2.35 0.43; O -1.01 -0.02 -2.39; O 2.53 -0.47 -0.45; O 0.81 -1.72 -1.83; H -0.48 1.66 2.08; H -2.05 1.40 1.26; C -1.22 2.09 1.39; O 2.38 2.08 -0.38; Si 2.35 -1.91 -1.21; Si 0.17 -0.92 -3.14; H -1.90 -2.71 0.01; Si 3.45 0.87 -0.07"}, "cell 3": {"from_its_crystal_eV": -0.14, "charge_correction_in_that_eV": 0.58, "film's_bonds_changed": "none", "neighbours_Å": "O 2.62, O 2.71, O 2.71, O 2.71, O 2.83", "guest's_Bader_charge_e": 1.21, "cell's_moment_μB": 1.0, "guest's_Hirshfeld_moment_μB": 0.46, "atoms_within_3.6_Å_of_the_guest_xyz": "O -1.57 2.03 0.50; O 0.62 2.02 1.69; O 2.41 0.37 1.19; O 1.77 -1.98 0.55; O -2.10 -1.74 0.76; H 0.45 -1.00 2.83; H -2.56 0.17 -1.64; H -1.39 1.21 -2.48; H 0.75 2.86 -1.51; C -2.39 1.18 -2.03; Si -0.85 2.73 1.81; Si 3.11 -1.10 0.97; Si 2.16 1.69 2.13; C -0.51 -1.41 3.16; Si -1.32 -2.58 1.98"}}}, "+2": {"mean_from_its_crystal_eV": {"r²SCAN": -0.87, "r²SCAN+rVV10": -1.18, "PBEsol": -0.81}, "mean_from_the_free_atom_eV": {"r²SCAN": -2.7, "r²SCAN+rVV10": -3.15, "PBEsol": -2.62, "HSE06": -2.64, "DD-PBE0": -3.39}, "r²SCAN_lowest_sites": {"cell 1": {"from_its_crystal_eV": -1.3, "charge_correction_in_that_eV": 2.21, "film's_bonds_changed": "none", "neighbours_Å": "O 2.50, O 2.55, O 2.58, O 2.59, O 2.62, O 2.69, O 2.73, O 2.96, O 3.08", "guest's_Bader_charge_e": 1.69, "cell's_moment_μB": 0, "atoms_within_3.6_Å_of_the_guest_xyz": "O -1.61 -0.08 1.91; O 0.81 0.52 2.37; O 2.25 0.35 -1.22; O -1.01 -1.44 -1.91; O 0.31 1.85 -1.83; O 2.12 -1.62 0.37; O -2.05 0.85 -1.60; O -0.05 -2.89 0.64; Si -2.48 -0.73 -1.67; O -2.89 -1.05 -0.13; Si 3.14 -0.41 -0.07; Si -0.67 0.52 3.13; Si 1.94 1.73 -2.07; Si 1.41 -3.02 -0.12; Si -1.26 2.11 -2.30; Si -2.83 -1.13 1.50; O 3.17 0.59 1.21; O 1.15 -2.86 -1.72"}, "cell 2": {"from_its_crystal_eV": -0.54, "charge_correction_in_that_eV": 2.2, "film's_bonds_changed": "none", "neighbours_Å": "O 2.54, O 2.54, O 2.57, O 2.62, O 2.62, H 2.68, H 2.76, H 2.81", "guest's_Bader_charge_e": 1.71, "cell's_moment_μB": 0, "atoms_within_3.6_Å_of_the_guest_xyz": "O -0.23 1.68 -1.89; O 1.65 -1.59 1.09; O -1.09 -1.35 -1.90; O 2.55 0.01 -0.63; O -2.53 -0.67 0.04; H -1.25 2.04 1.22; H 0.43 2.60 0.82; H -0.86 -0.36 2.65; C -0.64 2.76 0.65; H 0.68 0.51 2.99; C 0.13 -0.43 3.13; Si -2.42 -1.89 -1.07; Si 2.89 -1.49 -0.01; Si -1.07 2.91 -1.15; Si 1.11 -1.93 2.64; O 0.62 -0.15 -3.45; Si 0.81 1.44 -3.17"}, "cell 3": {"from_its_crystal_eV": -0.78, "charge_correction_in_that_eV": 2.19, "film's_bonds_changed": "none", "neighbours_Å": "O 2.52, O 2.53, O 2.57, O 2.58, O 2.66, H 2.68, O 2.70, H 2.71", "guest's_Bader_charge_e": 1.7, "cell's_moment_μB": 0, "atoms_within_3.6_Å_of_the_guest_xyz": "O -1.33 0.00 -2.14; O -0.27 2.09 1.39; O 1.99 1.54 0.55; O 0.57 -1.66 -1.90; O 2.49 -0.49 -0.80; H -1.36 -1.66 1.61; O -2.41 0.90 0.84; H 0.28 -1.32 2.34; H -1.07 2.73 -0.90; C -0.76 -1.59 2.53; Si -0.76 -1.39 -2.84; Si 1.31 2.48 1.72; Si -1.80 1.92 2.00; Si 3.16 0.98 -0.47; Si 2.23 -1.60 -1.99"}}}}, "run_times": ["the guest's starting places, by geometry alone, 3 runs: 28 s each on 4 vCPUs (Intel Xeon).", "relaxations with a learned potential, and not DFT, 18 runs (144 atoms): 9 to 46 s each on one shared H100.", "relaxations at each charge, in r²SCAN at the searches' cutoff, in our DFT code, 3 runs (144 atoms): 965 to 2,013 s each on 8 vCPUs (AMD EPYC 9755).", "single points in r²SCAN, then r²SCAN+rVV10, then PBEsol, with the search for lower states, in our DFT code, 12 runs (143 to 144 atoms): 48 to 503 s each on 8 vCPUs (AMD EPYC, Intel Xeon).", "single points in HSE06, then DD-PBE0, with the search for lower states, in our DFT code, 3 runs (143 atoms): 13 to 17 s each on one H200.", "single points in HSE06, then DD-PBE0, with the search for lower states, in our DFT code, 9 runs (144 atoms): 15 to 42 s each on one H100.", "relaxations of the film with the guest taken out, in r²SCAN at the searches' cutoff, in our DFT code, 3 runs (143 atoms): 1,599 to 1,850 s each on 4 vCPUs (Intel Xeon).", "single points in r²SCAN, with the search for lower states, in our DFT code, 2 runs (143 atoms): 57 to 144 s each on 8 vCPUs (Intel Xeon).", "the free atom in r²SCAN, in our DFT code (1 atoms): 42 s on 8 vCPUs (AMD EPYC).", "the free atom in r²SCAN+rVV10, in our DFT code (1 atoms): 44 s on 8 vCPUs (AMD EPYC).", "the free atom in PBEsol, in our DFT code (1 atoms): 8 s on 8 vCPUs (AMD EPYC).", "the free atom in HSE06, in our DFT code (1 atoms): 36 s on 8 vCPUs (AMD EPYC).", "the free atom in DD-PBE0, in our DFT code (1 atoms): 90 s on 8 vCPUs (AMD EPYC).", "the guest's own crystal, relaxed in r²SCAN, in our DFT code (1 atoms): 41 s on 8 vCPUs (AMD EPYC).", "the guest's own crystal, relaxed in r²SCAN+rVV10, in our DFT code (1 atoms): 44 s on 8 vCPUs (AMD EPYC).", "the guest's own crystal, relaxed in PBEsol, in our DFT code (1 atoms): 12 s on 8 vCPUs (AMD EPYC)."]}